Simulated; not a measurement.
{"material": "amorphous SiO₂/largely crystalline HfO₂ with an oxide layer of Y, at 3.6×10¹⁴ cations/cm²", "family": "thinner and thicker dipole layers between amorphous silica and largely crystalline hafnia", "design": {"dopant": "Y", "codopant": null, "share": 50, "cations": 4}, "added_cations_1e14_per_cm2": {"Y": 3.63}, "method": "Learned potentials made this structure. NEP89 quenched the two films, and PET-MAD relaxed them, and then, with every mass set to 25 u, melted the middle of the stack at 5000 K, held it at 3200 K for 4.5 ps, cooled it to 1400 K in 9 ps and then to 100 K, and relaxed it. r²SCAN at 500 eV (PAW, Γ point, dipole correction) then relaxed it for up to 12 steps, towards 0.12 eV/Å. Atoms tagged 0 stayed where the potentials put them, and those tagged 2 moved as one body. The undoped stacks' and crystalline oxides' values were calculated beforehand in the DFT code, with the same PAW files. A threshold shift is the vacuum step of a blank, which is the same stack with a layer of HfO₂, less this stack's. The blank's layer has as many cations as this one. What HSE06 adds to the blank is taken from a blank with eight. No cell was tested for whether bonds still join the silica to the hafnia.", "check_against_measurements": "At this dose the method failed its check. With La, Al and Y, mean shifts from the blank were 0.165 V off, where predicting no shift gives 0.166, though the three came out in the measured order. From the stack with no layer, which wasn't the check's zero, they were 0.05 V off. The measured values were interpolated or scaled from other doses, and the other elements and quantities are unchecked at this one. Measured with Y alone, in other stacks: −0.14 V for 0.1 nm of its oxide, and −0.22 V for 0.7 nm (Zheng et al., IEEE Transactions on Electron Devices, 2022).", "limits": "There is no silicon channel, gate metal or fixed charge, and the layer was put at the interface by hand. The potentials have no explicit long-range electrostatics. PET-MAD's energies favour large dipoles more than r²SCAN's do, so it probably exaggerates differences between layers. The slab's free faces can set its gap. The melt's height is fixed by an assumed volume for each oxide, which the added thickness mostly repeats.", "note": "This is one small glass. Its step scatters from glass to glass by 0.6 to 1.2 V, depending on the layer, so only the mean of many is a prediction. A state's shares are as the DFT code divides it among the atoms, and another division would give other shares.", "zero_of_the_shifts": "The blank only adds HfO₂ to HfO₂, which should shift nothing, yet its vacuum step lies 0.21 ± 0.05 V from that of the stack with no layer, for an unknown cause. So the zero of these shifts is unsure by about that much, and those from the blank were mostly more negative than the measured ones. This layer's mean shift is negative from the blank and positive from the stack with no layer, so the calculation doesn't show which way it moves a threshold.", "threshold_shift_of_all_cells_V": {"mean": -0.165, "standard_error": 0.071, "cells": 128, "mean_from_the_stack_with_no_layer": 0.048}, "r2SCAN": {"vacuum_step_hafnia_less_silica_eV": -1.624, "slab_gap_eV": 3.846, "highest_filled_state_shares": {"O": 0.94, "Si": 0.03, "Hf": 0.01, "Y": 0.01}, "lowest_empty_state_shares": {"O": 0.39, "Si": 0.0, "Hf": 0.61, "Y": 0.0}, "threshold_shift_V": 0.244, "largest_force_left_eV_per_angstrom": 0.097, "dopants": {"Y": {"effective_coordination_number": 4.92, "oxygen_bond_angstrom": 2.249, "share_of_its_oxygens_on_Si": 0.42, "share_of_its_oxygens_on_Hf": 0.79}}, "Si_O_Si_bridges": 41, "oxygens_on_one_Si": 14, "O_O_bonds": 0}, "structure_from_the_learned_potentials": {"cell_angstrom": [10.5, 10.5, 28.0], "elements": "O O Si O O O O O O O Si O O O Si Si O O Si Si O O Si Si O O Si O Si Si O Si Si Si Si Si O Si Si O Si O Si O O O O O Si O O O O O O Si O O O O O O O Si O O Si O O O O O Hf O O Hf O O O O O Hf Hf Hf O Hf O O O O Hf O O O Hf O O Hf Hf O O O O O O O Hf O O O Hf Hf Hf O O O O O O O O Hf O O O Hf Hf Hf O Hf O Hf O O Hf O O O O Hf Hf Hf O O O O O O Y O Y O Y Y", "tags": "0101110100101101000010010111110001110000000001010000111101111101111110002112122122111122222122111122112112122111211221212211211212222112112212211111111111", "positions_angstrom": [[8.918, 8.432, 8.374], [4.716, 6.913, 9.995], [9.775, 1.052, 7.141], [8.16, 10.348, 10.183], [8.154, 8.837, 15.318], [5.902, 0.622, 11.357], [4.837, 8.443, 7.972], [1.71, 5.266, 12.214], [6.283, 1.078, 8.588], [0.777, 1.049, 6.554], [5.095, 10.343, 12.542], [5.702, 6.305, 5.544], [1.056, 0.565, 11.244], [6.47, 8.674, 9.824], [7.134, 6.383, 6.416], [2.091, 1.116, 12.427], [3.78, 4.45, 5.289], [2.109, 9.531, 5.429], [1.842, 8.138, 6.27], [5.511, 2.351, 7.943], [4.384, 6.122, 14.007], [2.535, 3.349, 7.243], [4.111, 5.93, 5.94], [8.791, 3.533, 10.446], [6.579, 3.515, 7.72], [10.181, 5.723, 17.355], [0.468, 1.475, 9.969], [6.86, 6.467, 12.067], [6.614, 9.314, 15.189], [8.094, 8.758, 9.746], [4.159, 5.885, 7.564], [8.142, 3.76, 7.442], [2.794, 3.078, 8.812], [3.251, 3.809, 15.907], [2.587, 4.176, 11.477], [4.132, 7.502, 14.762], [8.94, 2.442, 6.841], [2.239, 0.499, 6.127], [9.228, 8.556, 6.784], [8.087, 7.658, 6.014], [5.133, 6.892, 8.407], [8.111, 5.044, 6.417], [3.501, 2.99, 5.978], [4.367, 2.756, 9.012], [4.866, 2.257, 6.468], [2.228, 2.7, 12.169], [2.849, 6.98, 5.621], [8.762, 4.862, 11.358], [3.508, 9.333, 8.302], [3.264, 0.193, 7.408], [6.653, 6.576, 7.959], [2.259, 8.384, 7.839], [8.713, 7.624, 10.684], [4.186, 4.327, 11.59], [2.023, 4.66, 15.296], [5.003, 8.47, 10.469], [0.204, 7.961, 6.327], [2.32, 4.21, 9.85], [7.577, 2.432, 10.588], [9.453, 6.819, 12.962], [5.002, 8.775, 12.054], [1.32, 0.826, 13.896], [8.663, 4.085, 8.953], [6.97, 0.98, 10.159], [3.794, 9.479, 9.898], [10.18, 2.713, 10.676], [8.455, 6.452, 11.788], [1.846, 1.82, 9.2], [8.58, 1.571, 15.277], [9.102, 10.183, 6.532], [2.8, 1.732, 5.196], [9.939, 0.973, 8.761], [10.26, 7.985, 22.377], [4.974, 10.418, 19.004], [7.081, 2.262, 17.332], [6.76, 2.737, 22.38], [1.619, 5.237, 18.936], [1.513, 4.03, 22.752], [3.26, 1.262, 20.99], [1.793, 7.98, 17.945], [10.258, 9.236, 20.794], [3.26, 2.736, 22.378], [5.516, 5.187, 12.691], [8.909, 7.101, 16.277], [0.489, 7.36, 15.573], [10.441, 2.084, 14.904], [8.51, 1.591, 22.804], [3.26, 6.512, 20.992], [6.761, 6.512, 20.992], [8.508, 9.28, 22.752], [8.51, 5.399, 21.279], [8.462, 4.637, 19.105], [10.261, 6.514, 20.988], [1.509, 1.589, 22.802], [1.254, 1.338, 17.762], [4.779, 7.899, 18.622], [7.182, 7.433, 17.602], [10.306, 3.988, 18.577], [3.26, 7.986, 22.379], [5.01, 1.59, 22.803], [1.638, 0.012, 19.198], [8.368, 5.732, 15.199], [10.259, 1.263, 20.991], [4.894, 2.645, 18.71], [3.58, 7.138, 16.272], [5.01, 6.84, 22.804], [5.265, 6.384, 17.382], [6.759, 9.235, 20.795], [10.259, 3.987, 20.797], [5.652, 7.985, 15.249], [6.527, 9.094, 18.657], [8.57, 0.855, 17.238], [6.761, 7.984, 22.379], [8.205, 10.152, 18.816], [3.142, 8.6, 14.195], [5.006, 4.03, 22.752], [8.506, 4.032, 22.754], [3.596, 4.913, 17.145], [6.76, 1.262, 20.992], [2.924, 10.426, 16.935], [8.512, 6.839, 22.804], [5.01, 0.149, 21.279], [6.458, 4.822, 16.944], [1.499, 2.754, 19.166], [3.26, 3.986, 20.794], [3.226, 3.743, 18.814], [6.649, 3.792, 18.65], [1.509, 0.15, 21.276], [5.096, 5.229, 19.136], [5.01, 5.4, 21.28], [5.009, 9.28, 22.752], [8.508, 0.151, 21.279], [6.76, 3.985, 20.796], [0.055, 0.278, 16.455], [3.136, 9.231, 18.655], [1.508, 9.28, 22.75], [9.767, 3.627, 14.027], [9.646, 1.956, 18.446], [3.26, 9.234, 20.795], [10.26, 2.736, 22.38], [1.644, 6.262, 17.037], [1.509, 5.4, 21.28], [1.509, 6.839, 22.804], [4.531, 3.049, 15.35], [3.595, 0.475, 12.626], [0.319, 3.006, 16.628], [6.401, 10.14, 16.642], [6.541, 3.804, 13.468], [7.602, 3.694, 15.184], [2.803, 2.566, 16.996], [4.875, 1.362, 16.943], [5.953, 10.265, 13.985], [0.35, 5.506, 13.778], [1.569, 9.368, 15.382]]}, "structure_after_r2SCAN": {"cell_angstrom": [10.5, 10.5, 28.0], "elements": "O O Si O O O O O O O Si O O O Si Si O O Si Si O O Si Si O O Si O Si Si O Si Si Si Si Si O Si Si O Si O Si O O O O O Si O O O O O O Si O O O O O O O Si O O Si O O O O O Hf O O Hf O O O O O Hf Hf Hf O Hf O O O O Hf O O O Hf O O Hf Hf O O O O O O O Hf O O O Hf Hf Hf O O O O O O O O Hf O O O Hf Hf Hf O Hf O Hf O O Hf O O O O Hf Hf Hf O O O O O O Y O Y O Y Y", "tags": "0101110100101101000010010111110001110000000001010000111101111101111110002112122122111122222122111122112112122111211221212211211212222112112212211111111111", "positions_angstrom": [[8.918, 8.432, 8.374], [4.703, 6.918, 9.996], [9.775, 1.052, 7.141], [8.143, 10.371, 10.187], [7.93, 8.817, 15.216], [5.856, 0.665, 11.33], [4.837, 8.443, 7.972], [1.588, 5.302, 12.102], [6.283, 1.078, 8.588], [0.777, 1.049, 6.554], [4.999, 10.4, 12.486], [5.702, 6.305, 5.544], [0.996, 0.544, 11.211], [6.478, 8.668, 9.836], [7.134, 6.383, 6.416], [1.983, 1.136, 12.404], [3.78, 4.45, 5.289], [2.109, 9.531, 5.429], [1.842, 8.138, 6.27], [5.511, 2.351, 7.943], [4.256, 6.196, 13.801], [2.535, 3.349, 7.243], [4.111, 5.93, 5.94], [8.802, 3.548, 10.448], [6.579, 3.515, 7.72], [9.883, 5.65, 17.198], [0.468, 1.482, 9.946], [6.796, 6.448, 11.854], [6.402, 9.318, 15.11], [8.101, 8.782, 9.744], [4.159, 5.885, 7.564], [8.142, 3.76, 7.442], [2.794, 3.078, 8.812], [3.01, 3.728, 15.761], [2.461, 4.183, 11.408], [3.9, 7.518, 14.613], [8.94, 2.442, 6.841], [2.239, 0.499, 6.127], [9.228, 8.556, 6.784], [8.087, 7.658, 6.014], [5.133, 6.892, 8.407], [8.111, 5.044, 6.417], [3.501, 2.99, 5.978], [4.367, 2.756, 9.012], [4.866, 2.257, 6.468], [2.1, 2.725, 12.144], [2.849, 6.98, 5.621], [8.837, 4.9, 11.354], [3.508, 9.333, 8.302], [3.264, 0.193, 7.408], [6.653, 6.576, 7.959], [2.259, 8.384, 7.839], [8.759, 7.679, 10.695], [4.059, 4.307, 11.483], [1.796, 4.555, 15.096], [5.004, 8.478, 10.464], [0.204, 7.961, 6.327], [2.22, 4.218, 9.782], [7.584, 2.45, 10.603], [9.26, 6.848, 13.027], [4.966, 8.815, 12.044], [1.163, 0.841, 13.839], [8.663, 4.085, 8.953], [6.958, 1.008, 10.158], [3.796, 9.484, 9.892], [10.191, 2.731, 10.653], [8.4, 6.483, 11.743], [1.868, 1.801, 9.208], [8.29, 1.535, 15.173], [9.102, 10.183, 6.532], [2.8, 1.732, 5.196], [9.939, 0.973, 8.761], [9.933, 7.893, 22.231], [4.67, 10.344, 18.868], [6.788, 2.196, 17.225], [6.433, 2.646, 22.233], [1.309, 5.164, 18.783], [1.186, 3.939, 22.605], [2.933, 1.17, 20.844], [1.536, 7.911, 17.747], [9.932, 9.145, 20.647], [2.933, 2.644, 22.231], [5.385, 5.24, 12.5], [8.634, 7.014, 16.11], [0.246, 7.249, 15.426], [10.154, 2.033, 14.778], [8.183, 1.5, 22.657], [2.933, 6.421, 20.845], [6.434, 6.42, 20.845], [8.182, 9.189, 22.605], [8.184, 5.308, 21.132], [8.152, 4.557, 18.958], [9.934, 6.423, 20.841], [1.182, 1.498, 22.655], [0.967, 1.267, 17.62], [4.489, 7.843, 18.46], [6.913, 7.377, 17.466], [9.995, 3.912, 18.425], [2.933, 7.894, 22.232], [4.683, 1.498, 22.657], [1.325, -0.073, 19.051], [7.978, 5.663, 15.095], [9.933, 1.172, 20.845], [4.578, 2.581, 18.58], [3.314, 7.044, 16.076], [4.684, 6.748, 22.657], [4.975, 6.33, 17.237], [6.432, 9.144, 20.649], [9.932, 3.895, 20.651], [5.375, 8.05, 15.174], [6.248, 9.025, 18.531], [8.273, 0.775, 17.112], [6.434, 7.893, 22.232], [7.908, 10.115, 18.744], [2.898, 8.622, 14.072], [4.679, 3.939, 22.606], [8.18, 3.94, 22.607], [3.298, 4.848, 16.997], [6.433, 1.171, 20.845], [2.641, 10.365, 16.808], [8.185, 6.748, 22.657], [4.683, 0.058, 21.132], [6.142, 4.754, 16.816], [1.199, 2.677, 19.02], [2.933, 3.894, 20.647], [2.914, 3.682, 18.664], [6.332, 3.727, 18.511], [1.182, 0.058, 21.13], [4.774, 5.17, 18.996], [4.683, 5.308, 21.133], [4.682, 9.188, 22.605], [8.182, 0.059, 21.132], [6.433, 3.893, 20.649], [-0.234, 0.212, 16.311], [2.846, 9.172, 18.514], [1.181, 9.189, 22.603], [9.486, 3.564, 13.897], [9.362, 1.894, 18.288], [2.933, 9.143, 20.648], [9.933, 2.644, 22.233], [1.358, 6.181, 16.872], [1.182, 5.309, 21.133], [1.182, 6.748, 22.657], [4.338, 2.998, 15.265], [3.5, 0.524, 12.574], [0.046, 2.964, 16.48], [6.198, 10.115, 16.574], [6.322, 3.813, 13.281], [7.254, 3.611, 15.059], [2.528, 2.495, 16.838], [4.592, 1.293, 16.826], [5.792, 10.343, 13.957], [0.155, 5.392, 13.6], [1.286, 9.279, 15.273]]}, "run_times": ["melt and quench of 2 cells with the learned potential PET-MAD, 64 runs (154 atoms): 2,004 to 4,438 s each on 4 vCPUs (AMD EPYC, Intel Xeon).", "r²SCAN relaxation, 128 runs (154 atoms): 98 to 738 s each on 16 vCPUs (AMD EPYC, Intel Xeon).", "HSE06 single point, 4 runs (154 atoms): 364 to 607 s each on 16 vCPUs (AMD EPYC)."]}